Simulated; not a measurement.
{"formula": "Sb2O5", "space_group": "C2/c", "property": "relaxed structure and ground state", "method": {"name": "revTPSS", "program": "VASP 6.6.1", "in_general": "The crystal is relaxed with density functional theory in VASP, a plane-wave PAW code, using revTPSS, a meta-GGA functional, with spin. DFT starts from a learned potential's guess (PET-MAD or PET-OMat) where that lies near the starting structure, and from the starting structure too where the guess goes far. A few collinear magnetic orders are tried wherever a moment survives, and the relaxation keeps the starting symmetry unless such an order lowers it. All this is at 0 K, for perfectly ordered crystals, without zero-point energy, spin–orbit coupling, a Hubbard U or long-range dispersion forces. VASP gives the energies, forces and stresses, and our own optimiser moves the atoms and the cell, with the stress corrected for the finite cutoff.", "caveats": ["In our tests this functional took one or more elements, which it isn't run on, to energies that seem too low by over 0.1 eV per atom. A compound could do the same.", "This is the usual monoclinic Sb₂O₅. An early report has it as cubic."]}, "values": {"volume_Å3_per_atom": 11.72, "density_g_per_cm3": 6.55, "formation_energy_eV_per_atom": -1.301, "band_gap_eV": 0.85, "least_direct_gap_eV": 0.9, "magnetic_order": "none"}, "structure": {"cell": {"a": 12.754, "b": 4.838, "c": 5.478, "beta": 103.8}, "sites": [["Sb", "8f", 0.1379, 0.2396, 0.2803], ["O", "4e", 0, 0.4223, 0.25], ["O", "8f", 0.1015, 0.0883, 0.9475], ["O", "8f", 0.2026, 0.4195, 0.6241]], "relaxed_in": "revTPSS", "starting_structure": "a measured one from the Crystallography Open Database", "before_relaxation": {"space_group": "C2/c", "cell": {"a": 12.646, "b": 4.782, "c": 5.425, "beta": 103.91}, "sites": [["Sb", "8f", 0.1378, 0.2409, 0.2798], ["O", "4e", 0, 0.4194, 0.25], ["O", "8f", 0.1029, 0.0853, 0.949], ["O", "8f", 0.2029, 0.4201, 0.6248]]}}, "measured": ["Measured at an unlisted temperature: a = 12.646 Å, b = 4.782 Å, c = 5.425 Å and β = 103.91° (Jansen, Acta Crystallographica B, 1979; COD 9011205). The relaxed volume is 3.1% larger. In the measured cell, the relaxed fractional coordinates put every atom within 0.03 Å of its measured place."], "notes_on_the_results": {"notes": ["Relaxed Sb₂O₅: space group C2/c, 14 atoms in the primitive cell, 11.72 Å³ per atom, 6.55 g/cm³", "Neighbours: Sb has 6 O at 1.92 to 2.12 Å [SbO₆ octahedron, uneven bonds, angles 77 to 96°]. O1 has 2 Sb at 1.94 Å (126° apart). O2 has 2 Sb at 1.92 and 1.94 Å (137° apart). O3 has 3 Sb (1 at 2.06, 1 at 2.11 and 1 at 2.12 Å). The shortest Sb–Sb distance is 3.27 Å.", "Formation energy: −1.301 eV per atom, from rhombohedral Sb (space group R-3m) and O₂ molecules.", "Magnetism: no moments survive from a start with parallel spins.", "Band gap (revTPSS): 0.85 eV, indirect, from a point near k = (0.22, 0, −0.15) to Γ. At their nearest, the two edges' k-points lie 0.19 Å⁻¹ apart. The least direct gap is 0.90 eV, at Γ. Here k is in the reciprocal axes of the conventional cell."]}, "run_times": {"this_calculation": ["VASP, revTPSS single point (14 atoms, 36 k-points, spin-polarised, light settings): 9.0 min on 4 vCPUs (Intel Xeon).", "VASP, revTPSS single point (14 atoms, 120 k-points): 2.4 min on 16 vCPUs (AMD EPYC).", "The learned potential PET-OMat, finite-difference Hessian to precondition DFT's relaxation, 2 runs (14 atoms): 9 to 11 s each on 4 vCPUs (AMD EPYC).", "VASP, revTPSS relaxation, 2 runs (14 atoms, 3 steps): 3.0 min (60 k-points) and 3.2 min (36 k-points) on 16 vCPUs (AMD EPYC).", "VASP, revTPSS single point with band energies (14 atoms, 120 k-points, bands at 233 k-points): 14 min on 16 vCPUs (AMD EPYC).", "Together these used 6.5 vCPU-hours."]}}